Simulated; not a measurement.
{"formula": "UHIBr", "space_group": "R3m", "property": "Bader charges", "method": {"name": "r²SCAN+rVV10, with Bader's analysis of the density", "program": "our DFT code", "known_error": "In our tests on over 100 crystals, our DFT code's and VASP's mean charges of an element differed by 0.01 e in the median, and by about 0.3 e at most, in perchlorates, where our DFT code's match a calculation with all the electrons."}, "notes": ["A Bader charge is not an oxidation state: in a salt it's usually smaller, and in an alloy it also counts how the atoms share the space.", "Our own script averages the atoms' charges, and gives any maximum of the density on a bond between two like atoms of a non-metal or metalloid to those atoms.", "The values leave out spin–orbit coupling.", "The remaining notes are on the crystal's structure and ground state.", "A partly filled 5f shell has several states in r²SCAN, and a calculation can end in one that is up to 0.1 eV per atom above the lowest, with another gap and another ranking of the magnetic orders.", "The ground state's moments on uranium are the spins alone, without the orbital moments that spin–orbit coupling brings. The real moments on uranium, and their order, may be quite different, or they may vanish.", "r²SCAN puts the filled 5f levels of uranium too high and the empty ones too low, so the real gap may be much wider than r²SCAN's, as it was by 1.5 to 2 eV in our tests of three dioxides.", "With spin–orbit coupling a gap in r²SCAN+rVV10 is usually too narrow, so it needn't be nearer the real one than the gap without.", "r²SCAN+rVV10 can choose the wrong magnetic order, or give one to a crystal that really has none."], "values": {"mean_charges_e": {"U": 1.85, "H": -0.61, "I": -0.57, "Br": -0.66}, "mean_basin_volumes_Å3": {"U": 20.9, "H": 7.7, "I": 41.1, "Br": 34.7}}, "structure": {"cell": {"a": 4.034, "c": 22.236}, "sites": [["U", "3a", 0, 0, 0], ["H", "3a", 0, 0, 0.3317], ["I", "3a", 0, 0, 0.5678], ["Br", "3a", 0, 0, 0.7537]], "relaxed_in": "r²SCAN+rVV10", "starting_structure": "a calculated one from the Alexandria database"}, "ground_state": {"method": "r²SCAN+rVV10", "program": "our DFT code", "energy_above_hull_meV_per_atom": 1, "magnetic_order": "antiferromagnetic"}, "run_times": {"this_property": ["Our DFT code, r²SCAN+rVV10 single point with Bader charges (16 atoms, 128 k-points, spin-polarised): 4.5 min on 16 vCPUs (Intel Xeon)."]}}